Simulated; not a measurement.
{"formula": "BaHo2ZnO5", "space_group": "Pnma", "property": "effective masses", "method": {"name": "r²SCAN without spin–orbit coupling or phonons, as the bare bands' conductivity masses, averaged over each edge's carriers at 300 K", "program": "Our DFT code and BoltzTraP2 26.3.1", "known_error": "We have no test with 4f electrons in the core, and in our tests against HSE06 with spin–orbit coupling, r²SCAN's mean masses were 8% off for the electrons of 12 semiconductors and 13% off for the holes of nine, which were mostly too light."}, "notes": ["A carrier's mass is the harmonic mean over directions.", "The distance to the next band is the least at one k-point, among the states within 0.1 eV of the edge.", "Real 4f levels, which are left out, can lie within the gap, and then take the place of a band edge.", "The remaining notes are on the crystal's structure and ground state.", "Ho is calculated as trivalent, with its 4f electrons held in the core, so their moment and levels are left out. Its PAW file is pslibrary's, regenerated with an added f projector that was set by agreement with VASP.", "The gap in r²SCAN is usually too narrow, but the 4f levels that are left out, above all Pr's and Tb's, can really lie inside a wide gap, and make the real one narrower still."], "values": {"electron_mass_mₑ": 0.95, "electron_masses_by_direction_mₑ": {"along b": 0.69, "along c": 0.91, "along a": 1.6}, "electron_density_of_states_mass_mₑ": 0.89, "effective_density_of_conduction_states_at_300_K_per_cm3": 2.1e+19, "conduction_bottom_at": "Γ", "distance_to_the_next_conduction_band_eV": 0.0, "hole_mass_mₑ": 1.1, "hole_masses_by_direction_mₑ": {"along b": 0.58, "along a": 0.95, "along c": 11}, "hole_density_of_states_mass_mₑ": 1.8, "effective_density_of_valence_states_at_300_K_per_cm3": 5.9e+19, "valence_top_at": "Γ", "distance_to_the_next_valence_band_eV": 0.0}, "structure": {"cell": {"a": 12.267, "b": 5.682, "c": 7.028}, "sites": [["Ba", "4c", 0.1005, 0.25, 0.0775], ["Ho", "4c", 0.2079, 0.25, 0.6205], ["Ho", "4c", 0.4255, 0.25, 0.9006], ["Zn", "4c", 0.3492, 0.25, 0.309], ["O", "4c", 0.3988, 0.25, 0.5758], ["O", "8d", 0.0658, 0.5021, 0.6651], ["O", "8d", 0.2247, 0.0008, 0.3594]], "relaxed_in": "r²SCAN", "starting_structure": "a measured one from the Crystallography Open Database"}, "ground_state": {"method": "r²SCAN", "program": "our DFT code", "energy_above_hull_meV_per_atom": 0, "magnetic_order_without_4f_moments": "none"}, "run_times": {"this_property": ["Our DFT code, r²SCAN single point with band energies, 6 runs (36 atoms, 24 k-points): from 21 s (bands at 28 k-points) to 82 s (bands at 320 k-points) on 16 vCPUs (AMD EPYC), summing to 4.7 min.", "Our DFT code, r²SCAN single point with band energies (36 atoms, 24 k-points, bands at 1 k-point): 30 s on 4 vCPUs (AMD EPYC).", "BoltzTraP2, band interpolation and Boltzmann transport (36 atoms, 6 bands, 430 irreducible k-points): 9 s on 4 vCPUs (Intel Xeon).", "Together these used 77 vCPU-minutes."]}}